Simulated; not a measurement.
{"material": "A free film of monoclinic (P2₁/c) ZrO2 with (110) faces, 8 layers of cations thick, at its crystal's own lattice, bare", "series": ["A free film of ZrO2, about 1.5 nm thick, at its crystal's own lattice, bare. What changes is the phase and its face.", "A free film of a compound in the phase monoclinic (P2₁/c) with (110) faces, 8 layers of cations thick, at its crystal's own lattice, bare. What changes is the compound.", "A free film of ZrO2 with faces that come from the fluorite cube's {110}, 8 layers of cations thick, at its crystal's own lattice, bare. What changes is the phase and its face.", "A free film of monoclinic (P2₁/c) ZrO2 with (110) faces, at its crystal's own lattice, bare. What changes is the thickness.", "A free film of monoclinic (P2₁/c) ZrO2 with (110) faces, 8 layers of cations thick, bare. What changes is the strain.", "A free film of monoclinic (P2₁/c) ZrO2 with (110) faces, 8 layers of cations thick, at its crystal's own lattice, with both faces ended alike. What changes is the ending.", "A free film of monoclinic (P2₁/c) ZrO2 with (110) faces, 8 layers of cations thick, at its crystal's own lattice, bare. What changes is the cell, in which a larger one allows more reconstructions."], "method": "Plane-wave PAW DFT in VASP 6.6.1, with static nuclei and a 600 eV cutoff, on a neutral periodic film of Zr16O32 with 14 Å of vacuum and a dipole correction. It was cut from the crystal's r²SCAN+rVV10 structure (indexed on a cell of 5.130, 5.234 and 5.291 Å at 90.0°, 99.1° and 90.0°), with a face of 5.291 × 7.328 Å at 96.4°. Energies are on a 2×1 k-mesh that is shifted off Γ. Levels are on a 2×2 one with Γ, which can miss a band's edge, and so are HSE06's energies, as differences from r²SCAN+rVV10's. One-shot HSE06 is HSE06's energy and levels on r²SCAN+rVV10's orbitals, without self-consistency. There is no vibrational energy, substrate or electrode. The learned potential PET-MAD, with an electrostatic term of ours, relaxed 242 arrangements of a face on 1 cut between the layers of cations, with the inside held, and then 10 whole films. It also relaxed 1 start made from the forms that like films take at another thickness or strain, in a smaller cell or in a like compound. With steps from PET-MAD, r²SCAN+rVV10 relaxed 1 structure. No larger cell was searched, and no other phase unless this film or a like one fell into it. Every atom was free, with no symmetry. The other functionals' values are single points on that structure and on its crystal's. By our own marks, a film keeps its phase if at most a twentieth of its middle layers' bonds break, as few are new, and as vectors they lie within 0.42 Å of the crystal's on average. A bond that moves by over 1.2 Å counts as broken.", "known_errors": ["r²SCAN+rVV10's bare surface energies, as means over Wulff shapes, against 17 measured on oxides, nearly all by calorimetry on powders: 28% off on average (our mark is 25%), and 7 are too large in size; the changes between them are 79% off (mark 50%), and 37 of 49 go the right way. This missed our marks. The measurements disagree too: monoclinic ZrO2 has 3.45 J/m² by its heat of solution (Radha et al., 2009), and 1.93 by that of adsorbing water (Drazin and Castro, 2015).", "r²SCAN+rVV10's shifts of the outer atoms, against 18 from diffraction on TiO2, Al2O3, MgO and ZnO: 64% off on average (our mark is 40%), and 12 are too large in size; 16 of 18 have the right sign. This missed our marks.", "The crystals' ionisation energies in HSE06, one-shot or self-consistent, against 9 from photoemission on oxides and GaN: 7% off on average (our mark is 10%), and 3 are too large in size; the changes between them are 71% off (mark 50%), and 24 of 27 go the right way. This missed our marks.", "A search with twice the effort, from another seed, found a lower form, by over 0.02 J/m², in 0 of 40 bare films that keep their phase. The largest gain was 0.00 J/m², or 0% of their mean surface energy.", "The records give the forms so found, but a film with no such start may have missed as much.", "In PBEsol, Quantum ESPRESSO's energies for each area differ from VASP's by 1.1% on average, in 82 of our bare films.", "On average over the 319 of our bare ZrO2 films that had both, one-shot HSE06 differs from self-consistent HSE06 by 0.2% in the energy for each area, +0.05 eV (+0.6%) in the ionisation energy and +0.12 eV (+2.4%) in the gap."], "thickness_at_the_crystal's_density_nm": 1.46, "r²SCAN+rVV10_phase": "Of the 78 bonds that its middle has as cut, it has broken 0, and it has made 0 new. As vectors they lie 0.11 Å from the crystal's. The coordination there is 6.7. So it keeps its phase.", "energies": {"about": "The film's energy over that of its crystal, for the area of its two faces, so it's their mean.", "surface_energy_J_per_m2": {"r²SCAN+rVV10": 1.712, "r²SCAN": 1.492, "PBEsol": 1.373, "LDA": 1.563, "one-shot HSE06": 1.373, "HSE06": 1.371, "spread_as_percent_of_the_main_value": 20}, "the_compound's_usual_phase": "monoclinic (P2₁/c)", "the_film's_energy_over_that_phase's_crystal_meV_per_cation": {"r²SCAN+rVV10": 514.6, "r²SCAN": 448.6, "PBEsol": 412.7, "LDA": 470.0, "one-shot HSE06": 412.7, "HSE06": 412.1}}, "r²SCAN+rVV10_stress": {"about": "The film's stress beyond its crystal's, as the mean of its two faces. It's positive where a face would shrink, and x is along the cell's first axis.", "surface_stress_N_per_m": {"xx": -2.7, "yy": 1.62, "xy": 0.2}}, "levels_eV": {"the_top's_vacuum_over_the_bottom's": {"r²SCAN+rVV10": 0.0, "r²SCAN": 0.0, "PBEsol": 0.0, "LDA": 0.0, "HSE06": 0.0}, "about_the_edges": "Against the vacuum beside each face. The film's own edges are its last filled and first empty levels, wherever in the film they lie. The crystal's edges are those of the bulk, placed by the mean potential at the middle layers' cations, so they leave out surface states and confinement.", "the_film's_own_edges": {"r²SCAN+rVV10": {"top": {"ionisation_energy": 6.04, "electron_affinity": 1.85}, "bottom": {"ionisation_energy": 6.04, "electron_affinity": 1.85}, "gap": 4.19}, "one-shot HSE06": {"top": {"ionisation_energy": 6.79, "electron_affinity": 1.46}, "bottom": {"ionisation_energy": 6.79, "electron_affinity": 1.46}, "gap": 5.33}, "HSE06": {"top": {"ionisation_energy": 6.71, "electron_affinity": 1.53}, "bottom": {"ionisation_energy": 6.71, "electron_affinity": 1.53}, "gap": 5.18}}, "the_crystal's_edges": {"r²SCAN+rVV10": {"top": {"ionisation_energy": 6.08, "electron_affinity": 1.94}, "bottom": {"ionisation_energy": 6.08, "electron_affinity": 1.94}, "gap": 4.15}, "one-shot HSE06": {"top": {"ionisation_energy": 6.81, "electron_affinity": 1.5}, "bottom": {"ionisation_energy": 6.81, "electron_affinity": 1.5}, "gap": 5.31}, "HSE06": {"top": {"ionisation_energy": 6.74, "electron_affinity": 1.52}, "bottom": {"ionisation_energy": 6.74, "electron_affinity": 1.52}, "gap": 5.22}}}, "r²SCAN+rVV10_structure": {"about": "Coordinations are Hoppe's effective ones, with their weighted bond lengths. An anion's charge is Bader's, with its hydrogens'. A face's anions are those down to 1.2 Å under its outer layer of cations.", "space_group_within_0.05_A": "P-1", "its_cut_leaves_two_like_faces": true, "the_crystal": {"coordination": 6.7, "bond_A": 2.143, "bader_charge_e": 2.67, "anions": ["4 O on 3 cations at 2.10 Å, -1.31 e", "4 O on 4 cations at 2.21 Å, -1.36 e"]}, "layers_of_cations_from_the_top": {"coordination": [5.3, 6.5, 6.7, 6.7, 6.7, 6.7, 6.5, 5.3], "bond_A": [2.079, 2.137, 2.134, 2.139, 2.139, 2.134, 2.137, 2.079], "bader_charge_e": [2.59, 2.65, 2.67, 2.67, 2.67, 2.67, 2.65, 2.59]}, "spacings_between_them_A": [1.269, 2.277, 1.438, 2.187, 1.438, 2.278, 1.269], "their_changes_from_the_crystal's_percent": [-16.5, 7.4, -5.4, 3.2, -5.4, 7.4, -16.5], "each_face's_anions_and_any_foreign_ones_inside": {"top": ["1 O on 2 cations at 1.99 Å, -1.25 e", "4 O on 3 cations at 2.12 Å, -1.32 e"], "bottom": ["1 O on 2 cations at 1.99 Å, -1.25 e", "4 O on 3 cations at 2.12 Å, -1.32 e"]}, "cell_A": [[5.291, 0.0, 0.0], [-0.814, 7.283, 0.0], [0.0, 0.0, 27.0]], "fractional_positions": {"O": "0.3761 0.5171 0.7410; 0.9021 0.5296 0.7391; 0.4953 0.9290 0.7359; 0.0172 0.0109 0.7288; 0.7704 0.2553 0.6851; 0.2818 0.3132 0.6663; 0.9014 0.7428 0.6637; 0.3956 0.7307 0.6594; 0.4807 0.0335 0.6094; 0.9838 0.0452 0.6064; 0.6117 0.4450 0.6035; 0.1239 0.5221 0.5826; 0.8359 0.7638 0.5535; 0.3489 0.8490 0.5315; 0.9861 0.2446 0.5273; 0.4882 0.2517 0.5257; 0.5595 0.5517 0.4743; 0.0616 0.5587 0.4727; 0.6988 0.9543 0.4685; 0.2118 0.0396 0.4465; 0.9238 0.2812 0.4174; 0.4360 0.3585 0.3965; 0.0640 0.7582 0.3936; 0.5672 0.7700 0.3905; 0.6521 0.0730 0.3406; 0.1463 0.0610 0.3363; 0.7660 0.4906 0.3336; 0.2775 0.5487 0.3149; 0.0309 0.7932 0.2712; 0.5527 0.8748 0.2641; 0.1457 0.2744 0.2609; 0.6718 0.2868 0.2590", "Zr": "0.0895 0.2975 0.7275; 0.1786 0.7575 0.7228; 0.6234 0.5048 0.6811; 0.6974 0.9746 0.6752; 0.1718 0.8023 0.5974; 0.2607 0.2725 0.5901; 0.7095 0.0144 0.5438; 0.7906 0.4871 0.5372; 0.2570 0.3163 0.4628; 0.3383 0.7890 0.4562; 0.7870 0.5308 0.4099; 0.8758 0.0009 0.4026; 0.3506 0.8295 0.3248; 0.4244 0.2991 0.3189; 0.8693 0.0464 0.2772; 0.9584 0.5066 0.2725"}}, "run_times": ["a crystal's r²SCAN+rVV10 relaxation in VASP, with steps from PET-MAD (12 atoms): 274 s on 16 vCPUs (AMD EPYC).", "a search of the faces with the learned potential PET-MAD, 2 runs (48 atoms): 105 to 147 s each on 16 vCPUs (Intel Xeon).", "a film's r²SCAN+rVV10 relaxation in VASP, with steps from PET-MAD (48 atoms): 593 s on 16 vCPUs (AMD EPYC).", "relaxations with the learned potential PET-MAD (48 atoms): 30 s on 8 vCPUs (AMD EPYC).", "a film's single points in VASP, in r²SCAN+rVV10, r²SCAN, PBEsol and the LDA, with Bader's charges by critic2 (48 atoms): 1,426 s on 16 vCPUs (AMD EPYC).", "a film's one-shot HSE06 single point in VASP, after one in r²SCAN+rVV10 (48 atoms): 578 s on 16 vCPUs (Intel Xeon).", "a film's HSE06 single point in VASP, after one in r²SCAN+rVV10 (48 atoms): 4,874 s on 32 vCPUs (AMD EPYC).", "a crystal's single points in VASP, in r²SCAN+rVV10, r²SCAN, PBEsol and the LDA, with Bader's charges by critic2 (12 atoms): 163 s on 8 vCPUs (Intel Xeon).", "a crystal's one-shot HSE06 single point in VASP, after one in r²SCAN+rVV10, 2 runs (12 atoms): 160 to 197 s each on 8 vCPUs (AMD EPYC, Intel Xeon).", "a crystal's HSE06 single point in VASP, after one in r²SCAN+rVV10, 2 runs (12 atoms): 1,028 to 1,148 s each on 32 vCPUs (AMD EPYC).", "a crystal's single points in VASP, in r²SCAN+rVV10, r²SCAN, PBEsol and the LDA, with Bader's charges by critic2 (12 atoms): 179 s on 16 vCPUs (AMD EPYC)."]}